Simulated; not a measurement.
{"formula": "ZrB12", "space_group": "Fm-3m", "property": "a first look at the mean thermal expansion and, from orthorhombic up, each axis's", "method": {"name": "quasi-harmonic phonons in a learned potential, starting from the crystal as relaxed in r²SCAN", "program": "the learned potential PET-OMat", "settings": {"potential": "PET-OMat"}, "run_in": "PET-OMat", "by_quantity": ["bulk modulus: PET-OMat, Reuss's bound at 300 K, on a structure that the potential relaxed and DFT didn't", "Grüneisen parameter, linear thermal expansion: PET-OMat, quasi-harmonic to first order, on a structure that the potential relaxed and DFT didn't, at 300 K", "heat capacity: PET-OMat, quasi-harmonic to first order, at constant pressure, on a structure that the potential relaxed and DFT didn't, at 300 K", "mean linear thermal expansion: PET-OMat, quasi-harmonic to first order, on a structure that the potential relaxed and DFT didn't"], "in_general": "The potential, not DFT, relaxes the crystal, whose phonons are calculated with it pulled and pushed. Grüneisen's relation gives the expansion, at the volume of 0 K. A potential's phonons can change erratically with strain. Which axis expands most is often wrong. The potential gives the forces and stresses. Our own scripts relax the crystal and take its compliance and force constants by finite differences, phonopy interpolates those, and the scripts sum over the modes.", "caveats": ["This first-order formula was chosen here over the full quasi-harmonic one because it matched measured expansions better, and this crystal may have been among those compared."]}, "notes": ["Thermal expansion, quasi-harmonic to first order, in the learned potential PET-OMat, which learned PBE. The potential itself relaxed the crystal, to 7.80 Å³ per atom, and every value here is for that structure, which DFT didn't relax. The phonons are on a dense mesh, with the crystal pulled and pushed a little. It leaves out electrons, spins, defects, melting and other changes of phase, and any anharmonicity beyond the modes' shift with strain."], "structure": {"cell": {"a": 7.393}, "sites": [["Zr", "4a", 0, 0, 0], ["B", "48i", 0.5, 0.1696, 0.1696]], "relaxed_in": "r²SCAN", "starting_structure": "a measured one from the Crystallography Open Database"}, "values": {"mean_linear_thermal_expansion_at_300_K_by_a_learned_potential_in_10⁻⁶/K": 3.6, "mean_linear_thermal_expansion_from_300_to_1000_K_by_a_learned_potential_in_10⁻⁶/K": 5.9, "mean_Grüneisen_parameter_at_300_K_by_a_learned_potential": 0.94, "thermal_pressure_coefficient_at_300_K_by_a_learned_potential_in_MPa/K": 2.51, "Reuss_bulk_modulus_at_300_K_by_a_learned_potential_in_GPa": "230.9 (and 236.9 at 0 K without vibrations)", "heat_capacity_at_constant_pressure_at_300_K_by_a_learned_potential_in_J/(K·mol_of_atoms)": 12.8, "thermal_expansion_along_a_at_300_K_by_a_learned_potential_in_10⁻⁶/K": 3.6, "thermal_expansion_along_b_at_300_K_by_a_learned_potential_in_10⁻⁶/K": 3.6, "thermal_expansion_along_c_at_300_K_by_a_learned_potential_in_10⁻⁶/K": 3.6}, "notes_on_the_results": {"notes": ["At 300 K the mean linear coefficient is 3.6 × 10⁻⁶/K. The mean coefficient is 1.1 at 100 K, 2.3 at 200 K, 4.7 at 400 K, 5.4 at 500 K, 6.3 at 700 K, 6.9 at 1000 K and 7.1 at 1300 K, and averages 5.9 from 300 to 1000 K. The modes and the stiffness are kept as at 0 K, so a real crystal's coefficient usually rises further when hot.", "At 300 K the coefficient is the mean Grüneisen parameter, 0.94, times the heat capacity, 2.68 J/(K cm³), over three times the bulk modulus, 231.7 GPa by Reuss's bound, all at the volume that zero-point motion gives at 0 K. The first two multiply to the thermal pressure coefficient, by which the pressure rises at fixed volume: 2.51 MPa/K.", "The lowest third of the modes, at 299 cm⁻¹ on average and with 77% of their kinetic energy on B, have a Grüneisen parameter of 0.82, and add 1.7 × 10⁻⁶/K to the mean coefficient. For the middle third (646 cm⁻¹, 100% on B) those are 1.02 and 1.2, and for the highest (957 cm⁻¹, 100% on B) 1.19 and 0.7.", "Zero-point motion changes the static crystal's volume by +1.08%, and warming to 300 K by a further +0.15%. That takes the bulk modulus from the static crystal's 236.9 GPa to 230.9. The heat capacity at 300 K is 12.8 J/(K·mol of atoms) at constant volume, and 12.8 at constant pressure."]}, "run_times": {"this_calculation": ["The learned potential PET-OMat, relaxation (13 atoms): 13 s on 4 vCPUs (AMD EPYC).", "The learned potential PET-OMat, relaxation, and quasi-harmonic phonons in supercells (13-atom unit cell): 51 s on 4 vCPUs (AMD EPYC).", "Together these used 4.3 vCPU-minutes."]}}